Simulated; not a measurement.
{"formula": "Ca3Au4", "space_group": "R-3", "property": "orbital make-up of the electronic states", "method": {"name": "r²SCAN, with Löwdin's projections of the states", "program": "our DFT code", "known_error": "In our tests on 61 crystals, our DFT code and VASP agreed within 0.05 eV on a centre and 1 point on a share nine times in ten, but another choice of orbitals often changes a share by 10 to 60% of itself, and typically moves a centre by 0.1 eV, or by 0.3 for an early metal's d and 0.7 for a metal's p."}, "notes": ["Our DFT code projects the states on free atoms' orbitals, made orthogonal by Löwdin's method, and our own script averages over energy, so counts and shares are approximate.", "A shell's centre is the mean energy of the middle 80% of its filled states, over all its element's atoms, and its marks are the means around their 10% and 90% points. Its count includes its share of the bonds, so a formally empty shell has one too.", "Energies are from the Fermi level, and states are counted down to −12 eV. A shell may have gaps between its marks, so its centre is a mean and needn't be a level. Weight in a distant band can pull a mark far out, and the centre too.", "Densities of states are of both spins, and are converged to about 5%, except beside narrow peaks and in dips. Those at the Fermi level are averaged over about 0.1 eV, so beside a steep edge they take in its tail.", "The empty d shell of Ca is projected on for the shares, and not for the counts.", "The d shell of Ca is wide enough to take in part of the neighbours' states, so its weight at the Fermi level can be too high.", "These states are calculated without spin–orbit coupling, which would split Au 5d."], "caution": "Some of these results are doubtful; see the notes after them.", "structure": {"cell": {"a": 13.765, "c": 5.934}, "sites": [["Ca", "18f", 0.0456, 0.2089, 0.2375], ["Au", "3a", 0, 0, 0], ["Au", "3b", 0, 0, 0.5], ["Au", "18f", 0.0544, 0.444, 0.39]], "relaxed_in": "r²SCAN", "starting_structure": "a calculated one from the Materials Project"}, "values": {"filled_shells": {"Au 5d": {"electrons_per_atom": 9.8, "centre_eV": -4.72, "lower_mark_eV": -5.5, "upper_mark_eV": -3.7}}, "states_at_the_fermi_level_per_eV_per_atom": 0.37, "mean_states_per_eV_per_atom_in_ranges_from_the_fermi_level": {"−1.5 to 0 eV": 0.26, "−0.3 to 0 eV": 0.32, "0 to 0.3 eV": 0.45, "0 to 1.5 eV": 0.54}, "shares_at_the_fermi_level_percent": {"Ca 3d": 38, "Au 5d": 7, "the rest": 56}, "states_at_the_fermi_level_per_eV_per_atom_of_its_element": {"Ca 3d": 0.33, "Au 5d": 0.043}}, "ground_state": {"method": "r²SCAN", "program": "our DFT code", "energy_above_hull_meV_per_atom": 2, "magnetic_order": "none"}, "notes_on_the_results": {"notes": ["Within 1.5 eV of the Fermi level the density of states, per eV and atom and averaged over about 0.1 eV, is highest (0.71) at +0.55 eV. Within 1.5 eV of the Fermi level it is lowest (0.18) at the lower end of that range.", "The rest of the states lies in shells that aren't named, such as most elements' outer s, or in no orbital, as between the atoms. At the Fermi level it is so large that the named shells are a poor description. Most metals' empty p shells aren't projected on, so their neighbours' counts and shares take in part of that weight."]}, "run_times": {"this_property": ["Our DFT code, r²SCAN single point with density of states, 2 runs (14 atoms, 7×7×7 k-mesh, 13×13×13 k-mesh for the density of states): 70 to 76 s each on 16 vCPUs (AMD EPYC).", "Of these, the runs added for the analysis of the shells (methods run: r²SCAN) used 20 vCPU-minutes.", "Of these, the runs added for the analysis of the Fermi level (methods run: r²SCAN) used 19 vCPU-minutes.", "A calculation may also rest on runs that weren't added for it."]}}